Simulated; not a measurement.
{"formula": "Sb", "space_group": "Pm-3m", "property": "orbital make-up of the electronic states", "method": {"name": "r²SCAN+rVV10, with Löwdin's projections of the states", "program": "our DFT code", "known_error": "In our tests on 61 crystals, our DFT code and VASP agreed within 0.05 eV on a centre and 1 point on a share nine times in ten, but another choice of orbitals often changes a share by 10 to 60% of itself, and typically moves a centre by 0.1 eV, or by 0.3 for an early metal's d and 0.7 for a metal's p."}, "notes": ["Our DFT code projects the states on free atoms' orbitals, made orthogonal by Löwdin's method, and our own script averages over energy, so counts and shares are approximate.", "A shell's centre is the mean energy of the middle 80% of its filled states, over all its element's atoms, and its marks are the means around their 10% and 90% points. Its count includes its share of the bonds, so a formally empty shell has one too.", "Energies are from the Fermi level, and states are counted down to −17 eV. A shell may have gaps between its marks, so its centre is a mean and needn't be a level. Weight in a distant band can pull a mark far out, and the centre too.", "Densities of states are of both spins, and are converged to about 5%, except beside narrow peaks and in dips. Those at the Fermi level are averaged over about 0.1 eV, so beside a steep edge they take in its tail.", "The rest of the states lies in shells that aren't named, such as most elements' outer s, or in no orbital, as between the atoms.", "These states are calculated without spin–orbit coupling, which would split Sb 5p.", "The remaining notes are on the crystal's structure and ground state.", "A measured crystal that otherwise matches it is reported with a distortion to a lower symmetry, which the calculated one lacks.", "A real form can lie above another if it is made at high pressure or temperature. DFT can also misrank two forms, as r²SCAN puts rutile above anatase, and hcp Co above bcc."], "caution": "The crystal's structure or ground state is in some doubt; see the notes after the results.", "structure": {"cell": {"a": 3.072}, "sites": [["Sb", "1a", 0, 0, 0]], "relaxed_in": "r²SCAN+rVV10", "starting_structure": "a calculated one from the Materials Project"}, "values": {"filled_shells": {"Sb 5s": {"electrons_per_atom": 1.8, "centre_eV": -9.28, "lower_mark_eV": -11.9, "upper_mark_eV": -3.9}, "Sb 5p": {"electrons_per_atom": 3.2, "centre_eV": -3.29, "lower_mark_eV": -8.3, "upper_mark_eV": -0.8}}, "states_at_the_fermi_level_per_eV_per_atom": 0.46, "mean_states_per_eV_per_atom_in_ranges_from_the_fermi_level": {"−1.5 to 0 eV": 0.5, "−0.3 to 0 eV": 0.46, "0 to 0.3 eV": 0.45, "0 to 1.5 eV": 0.46}, "shares_at_the_fermi_level_percent": {"Sb 5p": 85, "Sb 5s": 12, "the rest": 3}, "states_at_the_fermi_level_per_eV_per_atom_of_its_element": {"Sb 5s": 0.056, "Sb 5p": 0.39}}, "ground_state": {"method": "r²SCAN+rVV10", "program": "our DFT code", "energy_above_hull_meV_per_atom": 46, "magnetic_order": "none"}, "notes_on_the_results": {"notes": ["Within 1.5 eV of the Fermi level the density of states, per eV and atom and averaged over about 0.1 eV, is highest (0.56) at −1.45 eV. Within 1.5 eV of the Fermi level it is lowest (0.44) at +0.10 eV.", "The remaining notes are on the crystal's structure and ground state.", "The crystal's relaxation began in space group P2_1/m with 2 atoms in the primitive cell, and ended within 0.03 Å of the higher symmetry of space group Pm-3m.", "Another structure of this formula, a measured one (COD 9009655) in space group R-3m, whose strongest bonds, judged by their lengths, form layers, lies 45 meV per atom below the crystal."]}, "run_times": {"this_property": ["Our DFT code, r²SCAN+rVV10 single point with density of states (1 atom, 12×12×12 k-mesh, 21×21×21 k-mesh for the density of states): 4 s on 4 vCPUs (AMD EPYC)."]}}